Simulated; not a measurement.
{"formula": "Sr4As3", "space_group": "Pbam", "property": "Bader charges", "method": {"name": "r²SCAN+rVV10, with Bader's analysis of the density", "program": "our DFT code", "known_error": "In our tests on over 100 crystals, our DFT code's and VASP's mean charges of an element differed by 0.01 e in the median, and by about 0.3 e at most, in perchlorates, where our DFT code's match a calculation with all the electrons."}, "notes": ["Sites are numbered by element in the order of the structure's list, and are given only where an element's atoms differ by 0.05 e or more.", "A Bader charge is not an oxidation state: in a salt it's usually smaller, and in an alloy it also counts how the atoms share the space.", "Our own script averages the atoms' charges, and gives any maximum of the density on a bond between two like atoms of a non-metal or metalloid to those atoms."], "caution": "The crystal's structure or ground state is in some doubt; see the notes after the results.", "values": {"mean_charges_e": {"Sr": 1.38, "As": -1.84}, "charges_of_unlike_sites_e": {"As1": -1.45, "As2": -2.04, "As3": -1.41, "As4": -2.0, "As5": -2.05}, "mean_basin_volumes_Å3": {"Sr": 21.0, "As": 42.8}}, "structure": {"cell": {"a": 12.158, "b": 12.76, "c": 10.953}, "sites": [["Sr", "4e", 0, 0, 0.1843], ["Sr", "4g", 0.1024, 0.2933, 0], ["Sr", "4g", 0.226, 0.5779, 0], ["Sr", "4h", 0.1241, 0.1339, 0.5], ["Sr", "8i", 0.0951, 0.7357, 0.2757], ["Sr", "8i", 0.1745, 0.4333, 0.3221], ["As", "4f", 0, 0.5, 0.1162], ["As", "4g", 0.1391, 0.8578, 0], ["As", "4h", 0.0375, 0.592, 0.5], ["As", "4h", 0.1358, 0.8863, 0.5], ["As", "8i", 0.1628, 0.1772, 0.2341]], "relaxed_in": "r²SCAN+rVV10", "starting_structure": "a measured one from the Crystallography Open Database"}, "ground_state": {"method": "r²SCAN+rVV10", "program": "our DFT code", "energy_above_hull_meV_per_atom": 0, "magnetic_order": "none"}, "notes_on_the_results": {"notes": ["The remaining notes are on the crystal's structure and ground state.", "An estimate puts this formula's other structure higher. It rests on a stored DFT result in ABINIT's r²SCAN, shifted by a fit to the scale of our DFT code's r²SCAN+rVV10. Only the shift depends on a structure that a learned potential relaxed.", "At its size, the gap in r²SCAN+rVV10 is typically 20 to 40% too narrow, by our tests, and can be under half the real one."]}, "run_times": {"this_property": ["Our DFT code, r²SCAN+rVV10 single point with Bader charges (56 atoms, 36 k-points): 1.8 min on 16 vCPUs (AMD EPYC)."]}}